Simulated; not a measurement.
{"formula": "SrTe2", "space_group": "I4/mcm", "property": "Seebeck coefficient against doping and temperature", "of": {"carriers": "holes"}, "method": {"name": "Boltzmann equation at a constant relaxation time, on r²SCAN's bands with spin–orbit coupling and without rVV10", "program": "The DFT code and BoltzTraP2 26.3.1", "known_error": "In our tests on 18 doped crystals with gaps under 1 eV in r²SCAN, it missed 76 measured coefficients by 24 μV/K in the median, and nine in ten by under 100."}, "notes": ["BoltzTraP2 interpolated the bands from 407 k-points that symmetry leaves distinct, and misses further points near the edges by about 1 meV.", "Each mass is that of one parabolic band with as many holes and the same conductivity or Seebeck coefficient. Those are of the holes alone, and count the undoped crystal's own among them.", "The values without an axis are for grains of all orientations side by side.", "While one sign of carrier conducts, the coefficient depends on how the relaxation time changes with energy, and not on its length. The second set of values has scattering in proportion to the density of states, which in doped crystals missed measurements by more, nearly always falling short, and sometimes had the wrong sign.", "The highest power factor is sought among the dopings of 10¹⁷ to 10²¹ per cm³ that give the coefficient the carriers' own sign, and leave the Fermi level within 0.5 eV of the gap.", "Doping only moves the Fermi level in the static crystal's bands, which is crude at 10²¹ per cm³. Phonon drag and polarons are left out, and whether the crystal can be so doped or so heated isn't calculated.", "The remaining notes are on the crystal's structure and ground state.", "Without spin–orbit coupling, a narrow gap in r²SCAN+rVV10 of a compound of Sb, Te, Hg or Tl can be too wide as well as too narrow."], "caution": "Some of these results are doubtful; see the notes after them.", "values": {"net_doping_per_cm3": [1e+18, 1e+19, 1e+20, 1e+21], "seebeck_coefficient_microvolt_per_K": {"300 K": [397, 207, 67, null], "600 K": [239, 290, 125, null], "900 K": [-16, 163, 168, null]}, "seebeck_coefficient_with_scattering_by_density_of_states_microvolt_per_K": {"300 K": [344, 161, 38, null], "600 K": [389, 240, 78, null], "900 K": [273, 252, 112, null]}, "seebeck_coefficient_by_axis_microvolt_per_K": {"a": {"300 K": [397, 208, 68, null], "600 K": [232, 291, 126, null], "900 K": [-26, 158, 170, null]}, "c": {"300 K": [394, 204, 63, null], "600 K": [327, 284, 114, null], "900 K": [136, 229, 150, null]}}, "conductivity_over_relaxation_time_1e18_per_ohm_m_s": {"300 K": [0.073, 0.73, 6.7, null], "600 K": [0.12, 0.69, 6.4, null], "900 K": [0.81, 1.0, 6.2, null]}, "conductivity_over_relaxation_time_by_axis_1e18_per_ohm_m_s": {"a": {"300 K": [0.1, 1.0, 9.2, null], "600 K": [0.16, 0.96, 8.9, null], "900 K": [1.1, 1.5, 8.6, null]}, "c": {"300 K": [0.019, 0.19, 1.6, null], "600 K": [0.026, 0.17, 1.5, null], "900 K": [0.15, 0.22, 1.4, null]}}, "undoped_seebeck_coefficient_microvolt_per_K": {"300 K": -18, "600 K": -41, "900 K": -44}, "undoped_seebeck_coefficient_with_scattering_by_density_of_states_microvolt_per_K": {"300 K": 728, "600 K": 397, "900 K": 273}, "undoped_seebeck_coefficient_by_axis_microvolt_per_K": {"a": {"300 K": -33, "600 K": -54, "900 K": -54}, "c": {"300 K": 170, "600 K": 142, "900 K": 116}}, "undoped_conductivity_over_relaxation_time_1e18_per_ohm_m_s": {"300 K": 0.00025, "600 K": 0.089, "900 K": 0.8}, "undoped_conductivity_over_relaxation_time_by_axis_1e18_per_ohm_m_s": {"a": {"300 K": 0.00035, "600 K": 0.12, "900 K": 1.1}, "c": {"300 K": 5.5e-05, "600 K": 0.018, "900 K": 0.15}}, "undoped_carriers_of_each_sign_per_cm3": {"300 K": 1800000000000000.0, "600 K": 7.1e+17, "900 K": 7e+18}, "fermi_level_below_the_valence_band_top_eV": {"300 K": [-0.05, 0.02, 0.15, null], "600 K": [-0.15, -0.04, 0.14, null], "900 K": [-0.14, -0.09, 0.11, null]}, "conductivity_mass_in_electron_masses": {"300 K": [0.38, 0.39, 0.42, null], "600 K": [0.41, 0.41, 0.44, null], "900 K": [0.43, 0.44, 0.46, null]}, "seebeck_mass_in_electron_masses": {"300 K": [0.47, 0.47, 0.5, null], "600 K": [0.49, 0.49, 0.51, null], "900 K": [0.51, 0.51, 0.53, null]}, "highest_power_factor_over_relaxation_time_1e10_W_per_m_K2_s": {"300 K": 3.6, "600 K": 10, "900 K": 19}, "doping_at_that_power_factor_per_cm3": {"300 K": 3e+19, "600 K": 9e+19, "900 K": 2e+20}, "seebeck_coefficient_at_that_power_factor_microvolt_per_K": {"300 K": 128, "600 K": 129, "900 K": 119}, "gap_of_these_bands_eV": 0.49}, "structure": {"cell": {"a": 7.025, "c": 8.377}, "sites": [["Sr", "4a", 0, 0, 0.25], ["Te", "8h", 0.1403, 0.6403, 0]], "relaxed_in": "r²SCAN+rVV10", "starting_structure": "a calculated one, made by putting other elements into a structure from the Materials Project or the Crystallography Open Database and relaxing it with the learned potential PET-OMat"}, "ground_state": {"method": "r²SCAN+rVV10", "program": "dft", "energy_above_hull_meV_per_atom": 13, "magnetic_order": "none"}, "notes_on_the_results": {"notes": ["The undoped crystal's own electrons and holes change the coefficient by 10 μV/K or more up to 10¹⁸ per cm³ at 600 K and up to 10¹⁹ at 900 K, and the second set's often at heavier doping and lower temperature too. Those values, of which some even have their sign reversed, hang on the gap, and on giving electrons and holes the same relaxation time. r²SCAN usually makes a gap too narrow. HSE06 gives these bands a gap of 0.84 eV.", "The bands have a gap of 0.49 eV, against a gap of 0.55 eV without spin–orbit coupling.", "Within 0.3 eV of their top, the valence bands have maxima at the zone-boundary point k = (0, 0, 1) (one valley). Here k is in the reciprocal axes of the conventional cell. Valleys with a barrier of under 15 meV between them count as one.", "The undoped values hang on the gap, and the coefficient above all on the assumption that electrons and holes have the same relaxation time. At 300, 600 and 900 K the two sets disagree even in its sign, so the bands alone don't settle it. At 300 K they hold only for a perfect crystal, since a real one's defects can outnumber so few carriers. At 300 K the coefficient can be tens of μV/K off, since the sums count no state over 18 kT from the Fermi level.", "A null Seebeck coefficient at one doping is where the Fermi level would lie over 0.5 eV beyond the gap, which wasn't calculated."]}, "run_times": {"this_property": ["r²SCAN single point, 2 runs (6 atoms): 5 s (75 k-points) and 11 s (192 k-points) on 4 vCPUs (AMD EPYC).", "r²SCAN single point with band energies, 3 runs (6 atoms, 5×5×5 k-mesh): from 7 s (bands at 30 k-points) to 18 s (bands at 67 k-points) on 4 vCPUs (AMD EPYC), summing to 34 s.", "r²SCAN+SOC single point with band energies, 4 runs (6 atoms, 5×5×5 k-mesh): from 7 s (bands at 12 k-points) to 47 s (bands at 257 k-points) on 16 vCPUs (AMD EPYC), summing to 86 s.", "BoltzTraP2, band interpolation and Boltzmann transport (6 atoms, 3 bands, 407 irreducible k-points): 8 s on 4 vCPUs (Intel Xeon).", "BoltzTraP2, band interpolation and search for valleys (6 atoms, 3 bands, 407 irreducible k-points): 8 s on 4 vCPUs (Intel Xeon).", "Together these used 27 vCPU-minutes."]}}